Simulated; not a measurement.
{"formula": "LaPd2ZnGa", "space_group": "I-4m2", "property": "relaxed structure and formation energy", "method": {"name": "r²SCAN", "program": "dft", "known_error": "On alloys and other crystals with few anions or none in our tests, it missed measured formation enthalpies by 0.05 eV per atom and volumes by 1.5% on average. Its competing phases and elements may have used any of our builds. Put on one zero, their energies agreed within 0.13 meV per atom in nine of ten, but about one magnetic run in fifty ended in another state."}, "notes": ["A learned potential took the relaxation's first steps, and DFT finished it. No distortion of lower symmetry was looked for, except any that an order of spins or orbitals brings, so the crystal may be unstable against one.", "The hull is built from a list of measured and predicted phases of these elements, in the same method. Most of those were relaxed by a learned potential and then loosely by DFT, which in a few left the potential's cell as it was.", "In our tests the cohesive energies of 22 transition metals missed by 0.4 eV per atom on average, and a compound carries its elements' errors in proportion.", "The states at the Fermi level are averaged over about 0.1 eV.", "Our list of phases has no other structure of this formula, so none was compared."], "caution": "Some of these results are doubtful; see the notes after them.", "structure": {"cell": {"a": 4.256, "c": 10.873}, "sites": [["La", "2a", 0, 0, 0], ["Pd", "4e", 0, 0, 0.3764], ["Zn", "2c", 0, 0.5, 0.25], ["Ga", "2d", 0, 0.5, 0.75]], "relaxed_in": "r²SCAN", "before_relaxation": {"source": "a calculated one from the Alexandria database", "space_group": "I-4m2", "cell": {"a": 4.247, "c": 11.14}, "sites": [["La", "2a", 0, 0, 0], ["Pd", "4e", 0, 0, 0.3791], ["Zn", "2c", 0, 0.5, 0.25], ["Ga", "2d", 0, 0.5, 0.75]]}}, "values": {"formation_energy_eV_per_atom": -0.73, "energy_above_hull_meV_per_atom": 55, "cohesive_energy_eV_per_atom": 4.02, "band_gap_eV": 0.0, "states_at_fermi_level_per_eV_per_atom": 0.54, "unenhanced_sommerfeld_coefficient_mJ_per_K2_per_mol_of_atoms": 1.28, "density_g_per_cm3": 8.21, "volume_Å3_per_atom": 19.7, "magnetic_order": "none", "dimensions_of_bonding": 3, "is_polar": false, "nearest_neighbours_Å": {"Pd–Ga": 2.53, "Pd–Zn": 2.53, "La–Pd": 3.3}, "neighbours": {"La": "8 Pd at 3.30 Å, 4 Zn at 3.45 Å and 4 Ga at 3.45 Å", "Pd": "2 Zn at 2.53 Å, 2 Ga at 2.53 Å, 1 Pd at 2.69 Å and 4 La at 3.30 Å", "Zn": "4 Pd at 2.53 Å, 4 Ga at 3.01 Å and 4 La at 3.45 Å [distorted cuboctahedron]", "Ga": "4 Pd at 2.53 Å, 4 Zn at 3.01 Å and 4 La at 3.45 Å [distorted cuboctahedron]"}, "lowest_mixture_of_other_formulas": [{"formula": "La2Pd4ZnGa3", "space_group": "P-4m2", "share_of_atoms": 0.5, "formation_energy_eV_per_atom": -0.827, "structure_is_from": "Alexandria"}, {"formula": "LaPd2Zn3", "space_group": "P6/mmm", "share_of_atoms": 0.3, "formation_energy_eV_per_atom": -0.64, "structure_is_by_analogy": true}, {"formula": "LaPd2Ga", "space_group": "Pnma", "share_of_atoms": 0.2, "formation_energy_eV_per_atom": -0.898, "structure_is_from": "the Materials Project"}], "energy_above_that_mixture_meV_per_atom": 55}, "notes_on_the_results": {"notes": ["In a separate calculation of its elastic constants at 0 K, a strain lowered the structure's energy, so it came out mechanically unstable. These values are for it undistorted.", "The formation energy is relative to double hcp La, fcc Pd (ferromagnetic in r²SCAN, unlike the real metal; the moments lower that metal by about 10 meV per Pd atom), hcp Zn and α-Ga.", "No lower state came from starting with parallel or opposed spins."]}, "run_times": {"relaxation_and_ground_state": ["The learned potential PET-MAD, first guess at the structure, which DFT may not use (5 atoms): 14 s on 4 vCPUs (AMD EPYC).", "r²SCAN single point, 10 runs: from 8 s (5 atoms, 100 k-points, spin-polarised) to 42 s (10 atoms, 200 k-points, spin-polarised, light settings) on 4 vCPUs, summing to 2.7 min.", "r²SCAN single point (10 atoms, 256 k-points, spin-polarised, light settings): 13 s on 16 vCPUs (AMD EPYC).", "r²SCAN relaxation (5 atoms, 400 k-points, 7 steps): 21 s on 4 vCPUs (AMD EPYC).", "r²SCAN single point with band energies (5 atoms, 512 k-points, bands at 187 k-points): 22 s on 4 vCPUs (AMD EPYC).", "Together these used 18 vCPU-minutes."]}}